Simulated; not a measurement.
{"formula": "Cs3PtH5", "space_group": "P4/mbm", "property": "phonon spectrum", "method": {"name": "harmonic phonons by finite displacements in r²SCAN", "program": "Our DFT code for the forces and phonopy 4.13 for the interpolation, with our own scripts for the force constants and sums", "known_error": "In our tests of r²SCAN, 11 of 136 crystals with a measured structure had an imaginary mode, and in 7 crystals whose lowest mode was at 20i to 73i cm⁻¹, VASP's lay within 9 cm⁻¹ of it."}, "notes": ["The force constants are from frozen waves at 6 distinct wavevectors, on a superlattice that is at least 12 Å across.", "The LO–TO splitting is from Born charges and ε∞ found by perturbation theory in our DFT code with r²SCAN.", "The zone's boundary is listed only where a wave doubles the cell.", "The dispersion's lines are in the reciprocal axes of the conventional cell, and run from Γ up to the wave that doubles the primitive cell. A point with * is interpolated, which is least sure for the lowest branches, and can make a real mode imaginary. At ζ = 0 the longitudinal modes have their shift for that direction.", "A negative frequency is an imaginary one.", "The values leave out spin–orbit coupling.", "The remaining notes are on the crystal's structure and ground state.", "The gap in r²SCAN is typically 20 to 30% too narrow, by our tests."], "caution": "Some of these results are doubtful; see the notes after them.", "structure": {"cell": {"a": 8.142, "c": 6.247}, "sites": [["Cs", "2a", 0, 0, 0], ["Cs", "4h", 0.1839, 0.6839, 0.5], ["Pt", "2d", 0, 0.5, 0], ["H", "2b", 0, 0, 0.5], ["H", "8k", 0.3975, 0.8975, 0.1844]], "relaxed_in": "r²SCAN", "starting_structure": "a calculated one from the Materials Project"}, "values": {"has_imaginary_modes": true, "most_imaginary_frequency_cm-1": -11, "most_imaginary_at": "Z", "highest_frequency_cm-1": 2079, "optical_frequencies_at_gamma_cm-1": [25, 25, 26, 26, 30, 30, 32, 46, 46, 52, 55, 57, 57, 57, 57, 65, 70, 75, 76, 76, 77, 294, 294, 302, 302, 335, 350, 442, 462, 609, 609, 720, 720, 774, 774, 774, 774, 798, 798, 803, 803, 805, 805, 1647, 1654, 1664, 1664, 2072, 2072, 2078, 2079], "frequencies_at_zone_boundary_cm-1": {"Z": [-11, -11, 24, 24, 28, 28, 40, 40, 44, 45, 45, 46, 49, 52, 56, 56, 57, 59, 64, 66, 66, 79, 79, 83, 301, 301, 307, 307, 332, 341, 605, 614, 614, 614, 730, 730, 774, 774, 774, 775, 797, 797, 803, 803, 803, 803, 1649, 1649, 1653, 1716, 2073, 2073, 2078, 2079], "M": [11, 11, 20, 20, 29, 29, 30, 30, 40, 40, 50, 50, 51, 51, 56, 56, 67, 67, 67, 67, 67, 67, 86, 86, 291, 291, 301, 301, 330, 330, 454, 454, 614, 614, 745, 745, 774, 774, 775, 775, 798, 798, 803, 803, 804, 804, 1651, 1651, 1671, 1671, 2072, 2072, 2079, 2079], "X": [15, 15, 26, 26, 28, 28, 29, 29, 32, 32, 44, 44, 55, 55, 60, 60, 62, 62, 67, 67, 73, 73, 82, 82, 292, 292, 301, 301, 337, 337, 453, 453, 669, 669, 702, 702, 774, 774, 774, 774, 798, 798, 803, 803, 805, 805, 1651, 1651, 1678, 1678, 2072, 2072, 2079, 2079], "R": [16, 16, 23, 23, 33, 33, 41, 41, 42, 42, 44, 44, 56, 56, 59, 59, 60, 60, 66, 66, 67, 67, 79, 79, 302, 302, 307, 307, 334, 334, 600, 600, 674, 674, 684, 684, 774, 774, 774, 774, 797, 797, 803, 803, 803, 803, 1650, 1650, 1679, 1679, 2073, 2073, 2078, 2078], "A": [22, 22, 28, 28, 35, 35, 39, 39, 44, 44, 44, 44, 50, 50, 53, 53, 64, 64, 66, 66, 75, 75, 75, 75, 300, 300, 314, 314, 331, 331, 593, 593, 618, 618, 724, 724, 774, 774, 774, 774, 797, 797, 803, 803, 804, 804, 1651, 1651, 1676, 1676, 2073, 2073, 2078, 2078]}, "dispersion_cm-1": {"(ζ, 0, 0)": {"ζ = 0": [0, 0, 0, 25, 25, 26, 29, 30, 32, 34, 46, 50, 52, 55, 57, 57, 57, 60, 65, 70, 75, 76, 77, 87, 294, 294, 302, 302, 335, 350, 442, 462, 609, 665, 720, 731, 774, 774, 774, 774, 798, 800, 803, 803, 805, 806, 1647, 1654, 1664, 1693, 2072, 2072, 2079, 2079], "ζ = 1/4*": [7, 15, 20, 22, 26, 27, 29, 31, 31, 34, 45, 46, 53, 55, 56, 60, 60, 65, 66, 68, 69, 75, 80, 86, 293, 293, 302, 302, 335, 345, 446, 460, 628, 673, 715, 717, 774, 774, 774, 774, 798, 799, 803, 803, 805, 806, 1648, 1653, 1668, 1688, 2072, 2072, 2079, 2079], "ζ = 1/2": [15, 15, 26, 26, 28, 28, 29, 29, 32, 32, 44, 44, 55, 55, 60, 60, 62, 62, 67, 67, 73, 73, 82, 82, 292, 292, 301, 301, 337, 337, 453, 453, 669, 669, 702, 702, 774, 774, 774, 774, 798, 798, 803, 803, 805, 805, 1651, 1651, 1678, 1678, 2072, 2072, 2079, 2079]}, "(ζ, ζ, 0)": {"ζ = 0": [0, 0, 0, 25, 25, 26, 29, 30, 32, 34, 46, 50, 52, 55, 57, 57, 57, 60, 65, 70, 75, 76, 77, 87, 294, 294, 302, 302, 335, 350, 442, 462, 609, 665, 720, 731, 774, 774, 774, 774, 798, 800, 803, 803, 805, 806, 1647, 1654, 1664, 1693, 2072, 2072, 2079, 2079], "ζ = 1/4*": [8, 14, 19, 25, 27, 28, 31, 31, 33, 34, 44, 47, 54, 54, 55, 58, 58, 66, 68, 69, 72, 73, 81, 84, 292, 292, 301, 301, 333, 341, 448, 458, 613, 672, 707, 739, 774, 774, 774, 774, 798, 799, 803, 803, 805, 806, 1649, 1653, 1668, 1684, 2072, 2072, 2078, 2079], "ζ = 1/2": [11, 11, 20, 20, 29, 29, 30, 30, 40, 40, 50, 50, 51, 51, 56, 56, 67, 67, 67, 67, 67, 67, 86, 86, 291, 291, 301, 301, 330, 330, 454, 454, 614, 614, 745, 745, 774, 774, 775, 775, 798, 798, 803, 803, 804, 804, 1651, 1651, 1671, 1671, 2072, 2072, 2079, 2079]}, "(0, 0, ζ)": {"ζ = 0": [0, 0, 0, 25, 25, 26, 26, 30, 30, 32, 46, 46, 52, 57, 57, 57, 57, 57, 65, 75, 76, 76, 77, 86, 294, 294, 302, 302, 335, 350, 462, 531, 609, 609, 720, 720, 774, 774, 774, 774, 798, 798, 803, 804, 805, 805, 1654, 1664, 1664, 1712, 2072, 2072, 2079, 2079], "ζ = 1/4*": [-6, -6, 16, 16, 28, 28, 32, 37, 41, 41, 45, 45, 53, 54, 55, 55, 58, 58, 66, 71, 71, 77, 78, 84, 299, 299, 302, 302, 333, 343, 540, 573, 612, 612, 725, 725, 774, 774, 774, 775, 798, 798, 803, 803, 804, 804, 1654, 1656, 1656, 1714, 2073, 2073, 2079, 2079], "ζ = 1/2": [-11, -11, 24, 24, 28, 28, 40, 40, 44, 45, 45, 46, 49, 52, 56, 56, 57, 59, 64, 66, 66, 79, 79, 83, 301, 301, 307, 307, 332, 341, 605, 614, 614, 614, 730, 730, 774, 774, 774, 775, 797, 797, 803, 803, 803, 803, 1649, 1649, 1653, 1716, 2073, 2073, 2078, 2079]}}, "density_of_states": {"bin_width_cm-1": 200, "percent_of_modes": [44, 11, 4, 19, 7, 0, 0, 0, 7, 0, 7], "percent_imaginary": 0.2}, "mean_frequency_cm-1": null, "zero_point_energy_meV_per_atom": null, "vibrational_entropy_J_per_K_mol_atoms": null, "isochoric_heat_capacity_J_per_K_mol_atoms": null}, "ground_state": {"method": "r²SCAN", "program": "our DFT code", "energy_above_hull_meV_per_atom": 3, "magnetic_order": "none"}, "notes_on_the_results": {"notes": ["There are imaginary modes at 1 of the 6 wavevectors that were calculated. The lowest calculated mode is 11i cm⁻¹ at Z. It has 83% of its kinetic energy on Cs and 17% on Pt. Cs moves furthest. So the crystal would probably distort at 0 K, unless zero-point motion prevents it. Heat can make such a structure stable, which harmonic phonons can't show.", "The optical frequencies at Γ are without the shift of the longitudinal modes, which takes none above the highest.", "The sums over the modes don't count as values, since they need every mode to be real. With every imaginary mode, which is 0.2% of all, taken as a real one of the same size, the sums over the zone give a mean frequency of 549 cm⁻¹, a zero-point energy of 102.2 meV per atom, and at 298 K an entropy of 31.6 and a heat capacity of 16.3 J/(K·mol of atoms). The lowest gap in the spectrum runs from 87 to 291 cm⁻¹."]}, "run_times": {"this_property": ["Our DFT code, r²SCAN single point (18 atoms, 64 k-points): 17 s on 4 vCPUs (AMD EPYC).", "Our DFT code, r²SCAN single point, 42 runs: from 8 s (18 atoms, 64 k-points) to 25 s (36 atoms, 32 k-points) on 16 vCPUs (AMD EPYC), summing to 12 min.", "Our DFT code, r²SCAN DFPT permittivity and Born charges with their ground state (18 atoms, 24 k-points, further k-points of its own for the field's response): 16 s on 16 vCPUs (AMD EPYC).", "phonopy, phonon spectrum and thermal properties from given force constants (18 atoms): 3 s on 4 vCPUs (AMD EPYC).", "phonopy, phonon density of states from given force constants (18 atoms): 2 s on 4 vCPUs (AMD EPYC).", "phonopy, phonon dispersion from given force constants (18 atoms): 2 s on 4 vCPUs (AMD EPYC).", "Together these used 3.4 vCPU-hours."]}}